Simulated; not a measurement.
{"guest": "F", "face": "TiSi(210)", "about": "F on the face and between the atoms under it. That bears on whether it gathers at the face of a growing film of TiSi, or is buried in it. The face was cut from the crystal with a = 6.52, b = 3.63, c = 4.99 Å, with Si and Ti outermost.", "coverage": "1 F atom in the cell, or 1.0 on each nm²", "method": "Plane-wave PAW DFT in VASP 6.6.1, with its usual datasets at 450 eV. rev-vdW-DF2 made the structures, from the proposals of the learned potential PET-MAD. RPBE, BEEF-vdW and r²SCAN+rVV10 are single points on those, with all lengths scaled to each one's own lattice. The face is an ideal one, in a small cell with no other defect, and energies are electronic unless they say otherwise. The slab is Ti40Si40, 10.6 Å thick with its lowest 24 atoms held, in a cell of 0.97 nm² by 24 Å. Its k-mesh is 2×2 shifted for structures and 3×4 shifted for energies, which are extrapolated from a Gaussian smearing of 0.2 eV, and have a dipole correction. The slab's runs have no spin, and each state was tested for a magnet from one start in rev-vdW-DF2. Against rev-vdW-DF2's, lengths are +1.0% in RPBE, +0.1% in BEEF-vdW, -0.2% in r²SCAN+rVV10. A depth is measured from the surface that a ball of radius 4 Å traces as it rolls over the film's nuclei. An atom is on the face where that is negative, shallow down to 2.15 Å, and deep from there to 4.3 Å.", "search": "PET-MAD relaxed 224 starts of the atom, on the face and under it, and found 19 minima that leave the other atoms on their sites. DFT relaxed the lowest few of each zone, and also started in up to three shallow holes where PET-MAD has no minimum. A zone's state is the lowest that ended there. Any structure in which whole planes of the film had slid was set aside, even if lower, since these values are for the unfaulted film. PET-MAD then tried 22 bands between near minima, and 48 pushes of the atom. A top is the highest saddle that DFT converged on the lowest route that was found between two states, and was followed down on both sides. A route may begin at any site on the face whose depth is less than −0.8 Å, since moves along the face are taken to be easier. A lower state or route may exist, and a hop this near the face needn't have the bulk's barrier. Last, as a test, each buried state with a film atom over 0.6 Å off its clean site was shaken at random, by about 0.08 Å an atom, and relaxed again. One such shake can miss an unstable state.", "known_errors": ["Our check against measurements, mostly quoted ones, had only lone atoms in pure metals, with no halogen and only two on a lattice site. It added the interstitials' zero-point energies. For the deepest H's energy against the enthalpy of solution in the bulk, in 14 cases (H), rev-vdW-DF2 was off by a mean 0.11 eV (24% of their mean size), and by 21% in the changes between them, which met our mark. The first figure is 42% in RPBE, 52% in BEEF-vdW and 23% in r²SCAN+rVV10. For the face's state against the deepest, beside the enthalpy of segregation, in 15 cases (C, S, Si and H), rev-vdW-DF2 was off by a mean 0.29 eV (23% of their mean size), and by 56% in the changes between them, which missed our mark. The first figure is 25% in RPBE, 25% in BEEF-vdW and 30% in r²SCAN+rVV10. Those on a lattice site were off by 0.70 eV (50%) and 0.75 eV (79%), against measurements that we had marked beforehand as weak.", "For the barriers against measured ones, most of which are of diffusion in the bulk and were set beside the inner hop's, in 15 cases (C, H, N and O), rev-vdW-DF2 was off by a mean 0.24 eV (18% of their mean size), and by 34% in the changes between them, which missed our mark. The first figure is 17% in RPBE, 19% in BEEF-vdW and 19% in r²SCAN+rVV10.", "In random samples, the differences between a case's states and tops moved by a mean 0.01 eV (1% of their mean size) and at most 0.10 eV, in 174 cases, with two more k-points each way in rev-vdW-DF2. Lone atoms' formation energies then moved by a mean 0.01 eV (1% of their mean size) and at most 0.14 eV, in 171 cases. The Bader charges' grid wasn't tested.", "Our DFT code, a second code with its own datasets, differed on the energies between states and tops by a mean 0.02 eV (1% of their mean size) and at most 0.14 eV, in 122 cases, and in r²SCAN+rVV10 by a mean 0.02 eV (1% of their mean size) and at most 0.15 eV, in 122 cases. It didn't repeat the formation energies.", "On lattice sites, a larger slab moved those differences in rev-vdW-DF2 by a mean 0.11 eV (13% of their mean size) and at most 0.53 eV, in 18 cases, and the formation energies by a mean 0.09 eV (5% of their mean size) and at most 0.59 eV, in 20 cases.", "Between the atoms, a larger slab moved those differences in rev-vdW-DF2 by a mean 0.08 eV (4% of their mean size) and at most 0.37 eV, in 9 cases, and the formation energies by a mean 0.05 eV (4% of their mean size) and at most 0.20 eV, in 9 cases.", "With three times the starts, on the same potential, 1 of 119 states and 1 of 15 tops were new or over 0.05 eV lower."], "states": {"on the face": {"formation_energy_eV": {"from": "HF less ½ H2, in the gas", "rev-vdW-DF2": -1.5, "RPBE": -1.29, "BEEF-vdW": -1.47, "r²SCAN+rVV10": -1.57, "range": "0.28 eV, 19% of their mean size", "signs": "agree"}, "in_rev-vdW-DF2": {"depth_Å": -1.8, "height_over_the_clean_face's_outermost_atoms_Å": 1.76, "nearest_neighbours_Å": {"Ti": [1.8]}, "bader_charge_e": -0.64, "largest_move_of_a_film_atom_Å": 0.39, "strain_energy_of_the_film_without_its_guests_on_the_structures_mesh_eV": 0.4, "wavenumbers_cm-1": "99 121 556", "it_and_its_neighbours_Å": "F 0.00 0.00 1.76; Ti -0.02 0.17 -0.04"}}, "shallow": {"formation_energy_eV": {"from": "HF less ½ H2, in the gas", "rev-vdW-DF2": 1.19, "RPBE": 1.78, "BEEF-vdW": 1.49, "r²SCAN+rVV10": 1.31, "range": "0.59 eV, 41% of their mean size", "signs": "agree"}, "energy_over_that_on_the_face_eV": {"rev-vdW-DF2": 2.7, "RPBE": 3.08, "BEEF-vdW": 2.96, "r²SCAN+rVV10": 2.88, "range": "0.38 eV, 13% of their mean size", "signs": "agree"}, "in_rev-vdW-DF2": {"depth_Å": 1.08, "height_over_the_clean_face's_outermost_atoms_Å": -1.26, "nearest_neighbours_Å": {"Ti": [1.99, 2.08, 2.18], "Si": [2.14]}, "bader_charge_e": -0.88, "largest_move_of_a_film_atom_Å": 1.26, "strain_energy_of_the_film_without_its_guests_on_the_structures_mesh_eV": 1.52, "wavenumbers_cm-1": "224 309 407", "it_and_its_neighbours_Å": "F 0.00 0.00 -1.26; Ti 1.36 -1.08 -0.29; Ti 0.62 -0.03 -3.25; Si -0.19 1.07 0.57; Ti -1.77 -1.19 -0.79"}}, "deep": {"formation_energy_eV": {"from": "HF less ½ H2, in the gas", "rev-vdW-DF2": 1.72, "RPBE": 2.28, "BEEF-vdW": 1.99, "r²SCAN+rVV10": 1.76, "range": "0.56 eV, 29% of their mean size", "signs": "agree"}, "energy_over_that_on_the_face_eV": {"rev-vdW-DF2": 3.23, "RPBE": 3.57, "BEEF-vdW": 3.46, "r²SCAN+rVV10": 3.33, "range": "0.34 eV, 10% of their mean size", "signs": "agree"}, "in_rev-vdW-DF2": {"depth_Å": 3.36, "height_over_the_clean_face's_outermost_atoms_Å": -4.08, "nearest_neighbours_Å": {"Ti": [2.09, 2.11, 2.13, 2.18], "Si": [2.49, 2.54]}, "bader_charge_e": -0.88, "largest_move_of_a_film_atom_Å": 0.22, "strain_energy_of_the_film_without_its_guests_on_the_structures_mesh_eV": 0.79, "wavenumbers_cm-1": "323 350 400", "it_and_its_neighbours_Å": "F 0.00 0.00 -4.08; Ti 1.08 0.93 -2.54; Ti -1.50 1.02 -5.16; Ti -1.00 -1.58 -3.05; Ti 1.49 -0.33 -5.64; Si 1.74 -1.60 -3.30; Si 0.91 2.20 -4.96"}}}, "barriers": {"rates": "By transition-state theory for one atom, at kT/h over the highest in free energy of the top and the two states, with no tunnelling or count of equivalent paths. Only that atom vibrates, harmonically and as in rev-vdW-DF2, with modes under 50 cm⁻¹ raised to that. At a top it has the two modes across its own motion.", "°C": [200, 300, 400], "from the face to the shallow state": {"route": "PET-MAD's route has 2 saddles, of which DFT tried the highest 2. DFT tried the tops of 3 routes.", "inward": {"barrier_eV": {"rev-vdW-DF2": 3.11, "RPBE": 3.45, "BEEF-vdW": 3.34, "r²SCAN+rVV10": 3.27, "range": "0.34 eV, 10% of their mean size"}, "rev-vdW-DF2_zero_point_change_to_the_top_eV": 0.0, "rev-vdW-DF2_prefactor_at_300_°C_per_s": "1.2e+12", "log10_rate_constant_per_s": {"rev-vdW-DF2": [-21.0, -15.3, -11.2], "RPBE": [-24.7, -18.3, -13.8], "BEEF-vdW": [-23.5, -17.3, -12.9], "r²SCAN+rVV10": [-22.7, -16.7, -12.4], "range": [3.7, 3.0, 2.6]}}, "outward": {"barrier_eV": {"rev-vdW-DF2": 0.41, "RPBE": 0.37, "BEEF-vdW": 0.38, "r²SCAN+rVV10": 0.39, "range": "0.04 eV, 10% of their mean size"}, "rev-vdW-DF2_zero_point_change_to_the_top_eV": -0.01, "rev-vdW-DF2_prefactor_at_300_°C_per_s": "4.2e+12", "log10_rate_constant_per_s": {"rev-vdW-DF2": [8.3, 9.1, 9.6], "RPBE": [8.7, 9.4, 9.9], "BEEF-vdW": [8.7, 9.4, 9.9], "r²SCAN+rVV10": [8.5, 9.3, 9.8], "range": [0.4, 0.3, 0.3]}}, "top_in_rev-vdW-DF2": {"depth_Å": 0.45, "height_over_the_clean_face's_outermost_atoms_Å": -1.16, "nearest_neighbours_Å": {"Ti": [2.0, 2.03, 2.07], "Si": [2.36]}, "bader_charge_e": -0.87, "largest_move_of_a_film_atom_Å": 0.6, "strain_energy_of_the_film_without_its_guests_on_the_structures_mesh_eV": 1.27, "wavenumbers_cm-1": "379 460", "it_and_its_neighbours_Å": "F 0.00 0.00 -1.16; Ti -0.52 -1.90 -0.86; Ti 1.65 0.86 -0.35; Ti -1.13 0.86 -2.67; Si -1.43 1.00 0.42"}, "minima_on_its_two_sides_in_rev-vdW-DF2": {"outer": {"is": "on the face", "depth_Å": -1.77, "eV_against_the_top_on_the_structures_mesh": -2.59}, "inner": {"is": "shallow", "depth_Å": 1.04, "eV_against_the_top_on_the_structures_mesh": -0.29}}}, "from the shallow state to the deep state": {"route": "PET-MAD's route has 3 saddles, of which DFT tried the highest 2. DFT tried the tops of 3 routes.", "inward": {"barrier_eV": {"rev-vdW-DF2": 1.12, "RPBE": 1.06, "BEEF-vdW": 1.12, "r²SCAN+rVV10": 1.15, "range": "0.09 eV, 8% of their mean size"}, "rev-vdW-DF2_zero_point_change_to_the_top_eV": 0.0, "rev-vdW-DF2_prefactor_at_300_°C_per_s": "4.0e+12", "log10_rate_constant_per_s": {"rev-vdW-DF2": [0.7, 2.8, 4.2], "RPBE": [1.3, 3.3, 4.7], "BEEF-vdW": [0.7, 2.8, 4.3], "r²SCAN+rVV10": [0.4, 2.5, 4.0], "range": [0.9, 0.8, 0.7]}}, "outward": {"no_single_barrier_or_rate": "In rev-vdW-DF2 on the structures' mesh, the route passes a minimum 0.46 eV under this state, at a depth of 1.9 Å, from which it has to climb 1.02 eV. That minimum would hold the atom, and the top's height wouldn't give the time that this way takes.", "top_over_this_state_eV": {"rev-vdW-DF2": 0.59, "RPBE": 0.57, "BEEF-vdW": 0.62, "r²SCAN+rVV10": 0.7, "range": "0.13 eV, 21% of their mean size"}}, "top_in_rev-vdW-DF2": {"depth_Å": 1.22, "height_over_the_clean_face's_outermost_atoms_Å": -1.88, "nearest_neighbours_Å": {"Ti": [2.01, 2.04, 2.05, 2.36]}, "bader_charge_e": -0.85, "largest_move_of_a_film_atom_Å": 1.14, "strain_energy_of_the_film_without_its_guests_on_the_structures_mesh_eV": 2.78, "wavenumbers_cm-1": "414 454", "it_and_its_neighbours_Å": "F 0.00 0.00 -1.88; Ti -0.58 -0.98 -0.22; Ti -1.52 0.09 -3.24; Ti 1.88 0.32 -2.64; Ti 0.10 2.13 -0.85"}, "minima_on_its_two_sides_in_rev-vdW-DF2": {"outer": {"is": "shallow", "depth_Å": 0.99, "eV_against_the_top_on_the_structures_mesh": -1.07}, "inner": {"is": "with one of the film's atoms moved by over 1.5 Å", "depth_Å": 1.94, "eV_against_the_top_on_the_structures_mesh": -1.02}}}}, "notes_on_the_results": {"doubts": ["The shallow state has one of the film's atoms 1.3 Å off its site, so its energy includes that rearrangement."]}, "run_times": ["rev-vdW-DF2 single points on a crystal at several volumes in VASP (8 atoms): 549 s on 16 vCPUs (Intel Xeon).", "RPBE single points on a crystal at several volumes in VASP (8 atoms): 211 s on 16 vCPUs (Intel Xeon).", "BEEF-vdW single points on a crystal at several volumes in VASP (8 atoms): 566 s on 16 vCPUs (Intel Xeon).", "r²SCAN+rVV10 single points on a crystal at several volumes in VASP (8 atoms): 863 s on 16 vCPUs (AMD EPYC).", "a search with the learned potential PET-MAD, 6 runs (80 to 81 atoms): 15 to 732 s each on 16 vCPUs (AMD EPYC, Intel Xeon).", "rev-vdW-DF2 relaxation of a slab in VASP, with the learned potential PET-MAD choosing the steps, 15 runs (80 to 81 atoms): 490 to 2,298 s each on 16 vCPUs (AMD EPYC, Intel Xeon).", "rev-vdW-DF2 single point on a slab in VASP, with Bader's charges by critic2, 8 runs (80 to 81 atoms): 1,207 to 4,116 s each on 16 vCPUs (AMD EPYC, Intel Xeon).", "RPBE, BEEF-vdW and r²SCAN+rVV10 single points on a slab in VASP, 6 runs (80 to 81 atoms): 3,870 to 6,922 s each on 16 vCPUs (AMD EPYC, Intel Xeon).", "rev-vdW-DF2 test for spin in VASP (80 atoms): 1,394 s on 16 vCPUs (AMD EPYC).", "rev-vdW-DF2 test for spin, force constants of a guest, and single point without it in VASP, 5 runs (81 atoms): 1,932 to 8,294 s each on 16 vCPUs (AMD EPYC, Intel Xeon).", "rev-vdW-DF2 search for a saddle in VASP, with the learned potential PET-MAD choosing the steps, 8 runs (81 atoms): 1,594 to 4,903 s each on 16 vCPUs (AMD EPYC, Intel Xeon).", "rev-vdW-DF2 relaxations from a saddle's two sides in VASP, with the learned potential PET-MAD choosing the steps, 2 runs (81 atoms): 3,305 to 9,255 s each on 16 vCPUs (AMD EPYC).", "rev-vdW-DF2 band between two minima in VASP, with the learned potential PET-MAD choosing the steps (81 atoms): 11,470 s on 32 vCPUs (Intel Xeon).", "rev-vdW-DF2 relaxation of a molecule, and its single points in four functionals, in VASP, 2 runs (2 atoms): 132 to 278 s each on 16 vCPUs (AMD EPYC, Intel Xeon)."]}